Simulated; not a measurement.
{"formula": "BaB2Se4", "space_group": "Cc", "property": "band gap under pressure", "method": {"name": "r²SCAN+rVV10, from cells of slightly less and more volume with the shape and atoms relaxed, at 0 K", "program": "dft", "known_error": "In our tests of r²SCAN on nine mostly stiff crystals without moments, the gap's dE/d ln V was on average 1.0 eV from the measured one and its dE/dP 7 meV per GPa, though a soft crystal's error per GPa can be many times that."}, "notes": ["The remaining notes are on the crystal's structure and ground state.", "The gap in r²SCAN+rVV10 is typically 20 to 30% too narrow, by our tests."], "values": {"gap_slope_with_pressure_meV_per_GPa": -129, "gap_slope_with_log_volume_eV": 3.65, "least_direct_gap_slope_with_log_volume_eV": 2.99, "hydrostatic_bulk_modulus_GPa": 28.3}, "structure": {"cell": {"a": 6.927, "b": 16.517, "c": 6.38, "beta": 112.34}, "sites": [["Ba", "4a", 0, 0.1556, 0], ["B", "4a", 0.0821, 0.4798, 0.9101], ["B", "4a", 0.3109, 0.1352, 0.588], ["Se", "4a", 0.105, 0.2191, 0.5301], ["Se", "4a", 0.2712, 0.4854, 0.7311], ["Se", "4a", 0.3088, 0.0475, 0.7906], ["Se", "4a", 0.4904, 0.1399, 0.4133]], "relaxed_in": "r²SCAN+rVV10", "starting_structure": "a guess, made by putting other elements into another crystal's structure, and relaxing or resizing it with learned potentials"}, "ground_state": {"method": "r²SCAN+rVV10", "program": "dft", "energy_above_hull_meV_per_atom": 0, "band_gap_eV": 2.39, "magnetic_order": "none"}, "notes_on_the_results": {"notes": ["With 2% less and more volume (steps of 0.02 in ln V), and the shape and atoms relaxed, the pressure changes by +0.60 and −0.53 GPa, which is a bulk modulus of 28.3 GPa. Each 1% of volume changes a by 0.40%, b by 0.23% and c by 0.17%, and the angles too.", "The r²SCAN+rVV10 gap changes by −76 meV when squeezed and by +70 meV when stretched, so dE/d ln V is 3.65 eV and dE/dP is −128.9 meV per GPa.", "The least direct gap changes by −62 meV when squeezed and by +58 meV when stretched, so its dE/d ln V is 2.99 eV and its dE/dP is −105.6 meV per GPa."]}, "run_times": {"this_property": ["r²SCAN+rVV10 relaxation in a fixed cell, 9 runs (14 atoms, 120 k-points): from 27 s (3 steps) to 70 s (6 steps) on 16 vCPUs (AMD EPYC), summing to 7.2 min.", "r²SCAN+rVV10 single point with band energies, 3 runs (14 atoms, 32 k-points, bands at 51 k-points): 14 to 17 s each on 16 vCPUs (AMD EPYC), summing to 47 s.", "Together these used 2.1 vCPU-hours."]}}